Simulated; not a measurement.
{"material": "A free film of polar orthorhombic (Pca2₁) Hf0.5Zr0.5O2 with (100) faces, 6 layers of cations thick, at its crystal's own lattice, with 2 × (H2O taken up) on each face of the cell", "series": ["A free film of polar orthorhombic (Pca2₁) Hf0.5Zr0.5O2 with (100) faces, 6 layers of cations thick, at its crystal's own lattice, with both faces ended alike. What changes is the ending.", "A free film of a compound in the phase polar orthorhombic (Pca2₁) with (100) faces, 6 layers of cations thick, at its crystal's own lattice, with 2 × (H2O taken up) on each face of the cell. What changes is the compound.", "A free film of Hf0.5Zr0.5O2 with faces that come from the fluorite cube's {100}, 6 layers of cations thick, at its crystal's own lattice, with 2 × (H2O taken up) on each face of the cell. What changes is the phase and its face.", "A free film of polar orthorhombic (Pca2₁) Hf0.5Zr0.5O2 with (100) faces, 6 layers of cations thick, at its crystal's own lattice, with n × (H2O taken up) on each face of the cell. What changes is the number n.", "A free film of polar orthorhombic (Pca2₁) Hf0.5Zr0.5O2 with (100) faces, at its crystal's own lattice, with 2 × (H2O taken up) on each face of the cell. What changes is the thickness."], "method": "Plane-wave PAW DFT in VASP 6.6.1, with static nuclei and a 600 eV cutoff, on a neutral periodic film of Zr6Hf6O28H8 with 14 Å of vacuum and a dipole correction. It was cut from the crystal's r²SCAN+rVV10 structure (indexed on a cell of 5.248, 5.039 and 5.061 Å at 90.0°, 90.2° and 90.0°), with a face of 5.039 × 5.061 Å at 90.0°. Hf and Zr fill alternate planes, which cross the film. Energies are on a 2×2 k-mesh that is shifted off Γ. Levels are on a 2×2 one with Γ, which can miss a band's edge, and so are HSE06's energies, as differences from r²SCAN+rVV10's. One-shot HSE06 is HSE06's energy and levels on r²SCAN+rVV10's orbitals, without self-consistency. There is no vibrational energy, substrate or electrode. The learned potential PET-MAD, with an electrostatic term of ours, relaxed 1151 arrangements of a face on 1 cut of the crystal, with the inside held, and then 48 whole films. It also relaxed 2 starts made from the forms that like films take at another thickness or strain, in a smaller cell or in a like compound, or from its own with Hf and Zr exchanged. This film comes from such a start. With steps from PET-MAD, r²SCAN+rVV10 relaxed 7 structures, and this is the lowest that keeps the phase. The others ended +0.05, +0.05, +0.10, +0.11, +0.12 and +0.14 eV from it. No larger cell was searched, and no other phase unless this film or a like one fell into it. Every atom was free, with no symmetry. The other functionals' values are single points on that structure and on its crystal's. By our own marks, a film keeps its phase if at most a twentieth of its middle layers' bonds break, as few are new, and as vectors they lie within 0.35 Å of the crystal's on average. A bond that moves by over 1.2 Å counts as broken.", "known_errors": ["r²SCAN+rVV10's adsorption energies of water, with no vibrations, against 10 heats measured on oxides' powders: 39% off on average (our mark is 25%), and 10 are too large in size; the changes between them are 59% off (mark 50%), and 26 of 33 go the right way. This missed our marks.", "r²SCAN+rVV10's adsorption energies of water and ammonia, with no vibrations, against 6 from thermal desorption off single faces of TiO2 and MgO: 24% off on average (our mark is 25%), and 5 are too large in size; the changes between them are 40% off (mark 50%), and 6 of 6 go the right way. This met our marks.", "r²SCAN+rVV10's surface energies with water, against 7 measured on powders: 62% off on average (our mark is 25%), and 0 are too large in size; the changes between them are 92% off (mark 50%), and 13 of 17 go the right way. This missed our marks.", "The crystals' ionisation energies in HSE06, one-shot or self-consistent, against 9 from photoemission on oxides and GaN: 7% off on average (our mark is 10%), and 3 are too large in size; the changes between them are 71% off (mark 50%), and 24 of 27 go the right way. This missed our marks.", "A search with twice the effort, from another seed, found a lower form, by over 0.02 J/m², in 3 of 34 films with an ending or moved ions that keep their phase. The largest gain was 0.09 J/m², or 8% of their mean surface energy.", "The records give the forms so found, but a film with no such start may have missed as much.", "With hydrogen on the faces, the levels depend on which of several nearly tied arrangements is lowest. In 33 of our first 94 watered films with several forms, those within 0.1 eV of each other differed by over 0.5 eV in the vacuum's step, and by up to 1.9 eV, or 30% of an ionisation energy.", "In PBEsol, Quantum ESPRESSO's energies for each area differ from VASP's by 1.1% on average, in 82 of our bare films.", "On average over the 306 of our bare Hf0.5Zr0.5O2 films that had both, one-shot HSE06 differs from self-consistent HSE06 by 0.2% in the energy for each area, +0.05 eV (+0.6%) in the ionisation energy and +0.13 eV (+2.4%) in the gap."], "doubts": ["Some of these results are doubtful; see the notes after them."], "thickness_at_the_crystal's_density_nm": 1.57, "r²SCAN+rVV10_phase": "Of the 42 bonds that its middle has as cut, it has broken 0, and it has made 0 new. As vectors they lie 0.03 Å from the crystal's. The coordination there is 6.7. So it keeps its phase.", "energies": {"about": "The film's energy over that of its crystal and the gases, for the area of its two faces, so it's their mean. The cell takes up 4 H2O, as free molecules at 0 K.", "surface_energy_J_per_m2": {"r²SCAN+rVV10": -0.069, "r²SCAN": -0.116, "PBEsol": -0.182, "LDA": -0.476, "one-shot HSE06": 0.008, "HSE06": 0.003}, "the_compound's_usual_phase": "monoclinic (P2₁/c)", "the_film's_energy_over_that_phase's_crystal_and_the_gases_meV_per_cation": {"r²SCAN+rVV10": 20.4, "r²SCAN": 23.9, "PBEsol": 6.8, "LDA": -83.1, "one-shot HSE06": 68.3, "HSE06": 67.3}, "its_own_crystal's_part_of_that_meV_per_cation": {"r²SCAN+rVV10": 38.7, "r²SCAN": 54.6, "PBEsol": 55.2, "LDA": 43.3, "one-shot HSE06": 66.1, "HSE06": 66.5}, "coverage": "7.84 × (H2O taken up) per nm²", "energy_of_the_change_from_the_bare_film_eV": {"for": "each (H2O taken up)", "r²SCAN+rVV10": -1.546, "r²SCAN": -1.367, "PBEsol": -1.374, "LDA": -1.829, "one-shot HSE06": -1.149, "HSE06": -1.151, "methods_agree_on_the_sign": "yes"}}, "r²SCAN+rVV10_stress": {"about": "The film's stress beyond its crystal's, as the mean of its two faces. It's positive where a face would shrink, and x is along the cell's first axis.", "surface_stress_N_per_m": {"xx": 0.49, "yy": -1.2, "xy": -1.28}}, "r²SCAN+rVV10_polarisation": {"the_crystal's_bound_charge_by_formal_charges": "0.04 e on each face of the cell (3 μC/cm²), positive on the top", "cations'_mean_shift_against_the_anions_along_x_y_and_the_normal_A": {"in_the_crystal": [0.0, -0.288, 0.015], "in_the_film's_middle": [0.001, -0.281, 0.006]}, "about_that_shift": "The film's is the crystal's, plus the mean change in each middle cation's offset from the centre of the 8 anions that are its nearest in the unstrained crystal.", "that_shift_in_the_middle_along_the_crystal's_as_percent_of_it": 97}, "levels_eV": {"the_top's_vacuum_over_the_bottom's": {"r²SCAN+rVV10": -0.36, "r²SCAN": -0.36, "PBEsol": -0.34, "LDA": -0.33, "HSE06": -0.37}, "about_the_edges": "Against the vacuum beside each face. The film's own edges are its last filled and first empty levels, wherever in the film they lie. The crystal's edges are those of the bulk, placed by the mean potential at the middle layers' cations, so they leave out surface states and confinement.", "the_film's_own_edges": {"r²SCAN+rVV10": {"top": {"ionisation_energy": 6.11, "electron_affinity": 1.59}, "bottom": {"ionisation_energy": 6.48, "electron_affinity": 1.95}, "gap": 4.53}, "one-shot HSE06": {"top": {"ionisation_energy": 6.88, "electron_affinity": 1.11}, "bottom": {"ionisation_energy": 7.25, "electron_affinity": 1.48}, "gap": 5.77}, "HSE06": {"top": {"ionisation_energy": 6.84, "electron_affinity": 1.18}, "bottom": {"ionisation_energy": 7.21, "electron_affinity": 1.55}, "gap": 5.66}}, "the_crystal's_edges": {"r²SCAN+rVV10": {"top": {"ionisation_energy": 6.07, "electron_affinity": 1.58}, "bottom": {"ionisation_energy": 6.43, "electron_affinity": 1.95}, "gap": 4.49}, "one-shot HSE06": {"top": {"ionisation_energy": 6.82, "electron_affinity": 1.11}, "bottom": {"ionisation_energy": 7.18, "electron_affinity": 1.48}, "gap": 5.71}, "HSE06": {"top": {"ionisation_energy": 6.79, "electron_affinity": 1.18}, "bottom": {"ionisation_energy": 7.16, "electron_affinity": 1.55}, "gap": 5.62}}, "change_in_the_crystal's_ionisation_energy_from_the_bare_film_as_the_faces'_mean": {"r²SCAN+rVV10": -1.63, "one-shot HSE06": -1.64, "HSE06": -1.65, "methods_agree_on_the_sign": "yes"}}, "r²SCAN+rVV10_structure": {"about": "Coordinations are Hoppe's effective ones, with their weighted bond lengths. An anion's charge is Bader's, with its hydrogens'. A face's anions are those down to 1.2 Å under its outer layer of cations.", "space_group_within_0.05_A": "P1", "its_cut_leaves_two_like_faces": true, "the_crystal": {"coordination": 6.8, "bond_A": 2.139, "bader_charge_e": 2.67, "anions": ["4 O on 3 cations at 2.11 Å, -1.33 e", "4 O on 4 cations at 2.18 Å, -1.34 e"]}, "layers_of_cations_from_the_top": {"coordination": [6.6, 6.7, 6.7, 6.7, 6.7, 6.5], "bond_A": [2.135, 2.136, 2.137, 2.137, 2.136, 2.132], "bader_charge_e": [2.66, 2.67, 2.67, 2.67, 2.67, 2.66]}, "spacings_between_them_A": [2.647, 2.628, 2.628, 2.63, 2.648], "their_changes_from_the_crystal's_percent": [0.9, 0.2, 0.2, 0.2, 0.9], "each_face's_anions_and_any_foreign_ones_inside": {"top": ["1 O on 2 cations at 2.01 Å, -1.27 e", "1 O on 3 cations at 2.13 Å, -1.34 e", "2 OH on 2 cations at 2.20 Å, -0.70 e", "1 OH2 on 1 cation at 2.31 Å, +0.02 e"], "bottom": ["1 O on 2 cations at 2.01 Å, -1.26 e", "1 O on 3 cations at 2.13 Å, -1.34 e", "2 OH on 2 cations at 2.20 Å, -0.70 e", "1 OH2 on 1 cation at 2.34 Å, +0.01 e"]}, "cell_A": [[5.039, 0.0, 0.0], [0.0, 5.061, 0.0], [0.0, 0.0, 32.0]], "fractional_positions": {"H": "0.9949 0.9803 0.7808; 0.5223 0.5273 0.7706; 0.8464 0.2411 0.7656; 0.2228 0.7150 0.7348; 0.2175 0.2313 0.2655; 0.8443 0.7584 0.2342; 0.5248 0.0499 0.2305; 0.9832 0.4942 0.2192", "O": "0.0236 0.1585 0.7712; 0.5866 0.4198 0.7479; 0.4652 0.9155 0.7393; 0.0747 0.5879 0.7296; 0.9305 0.0840 0.6863; 0.4555 0.4673 0.6683; 0.4662 0.9746 0.6599; 0.9259 0.5802 0.6450; 0.0672 0.0812 0.6016; 0.5392 0.4672 0.5859; 0.5377 0.9716 0.5791; 0.0730 0.5790 0.5627; 0.9331 0.0827 0.5191; 0.4619 0.4698 0.5038; 0.4620 0.9734 0.4973; 0.9278 0.5810 0.4805; 0.0669 0.0847 0.4368; 0.5365 0.4723 0.4221; 0.5380 0.9755 0.4151; 0.0710 0.5837 0.3980; 0.9292 0.0912 0.3546; 0.4667 0.4790 0.3413; 0.4542 0.9795 0.3327; 0.9252 0.5918 0.3132; 0.0681 0.1067 0.2704; 0.4670 0.4321 0.2614; 0.5871 0.9410 0.2531; 0.0186 0.6734 0.2277", "Hf": "0.2759 0.2150 0.7117; 0.7349 0.2221 0.6288; 0.2691 0.2194 0.5466; 0.7314 0.2223 0.4645; 0.2673 0.2245 0.3824; 0.7197 0.2339 0.3002", "Zr": "0.7216 0.7234 0.7008; 0.2653 0.7185 0.6183; 0.7345 0.7209 0.5363; 0.2659 0.7226 0.4541; 0.7369 0.7299 0.3718; 0.2727 0.7265 0.2885"}}, "notes_on_the_results": {"doubts": ["The bare film that its change counts from is only metastable, 0.04 J/m² over one that has left the phase, in r²SCAN+rVV10."]}, "run_times": ["a crystal's r²SCAN+rVV10 relaxation in VASP, with steps from PET-MAD, 2 runs (12 atoms): 255 to 281 s each on 16 vCPUs (AMD EPYC, Intel Xeon).", "a search of the faces with the learned potential PET-MAD, 5 runs (36 to 48 atoms): 199 to 471 s each on 16 vCPUs (AMD EPYC, Intel Xeon).", "a film's r²SCAN+rVV10 relaxation in VASP, with steps from PET-MAD, 9 runs (36 to 48 atoms): 416 to 1,300 s each on 16 vCPUs (AMD EPYC, Intel Xeon).", "relaxations with the learned potential PET-MAD, 4 runs (36 to 48 atoms): 28 to 48 s each on 8 vCPUs (AMD EPYC, Intel Xeon).", "a film's single points in VASP, in r²SCAN+rVV10, r²SCAN, PBEsol and the LDA, with Bader's charges by critic2, 2 runs (36 to 48 atoms): 488 to 679 s each on 16 vCPUs (AMD EPYC, Intel Xeon).", "a film's one-shot HSE06 single point in VASP, after one in r²SCAN+rVV10, 2 runs (36 to 48 atoms): 352 to 504 s each on 16 vCPUs (AMD EPYC).", "a film's HSE06 single point in VASP, after one in r²SCAN+rVV10, 2 runs (36 to 48 atoms): 1,780 to 2,684 s each on 32 vCPUs (AMD EPYC, Intel Xeon).", "a crystal's single points in VASP, in r²SCAN+rVV10, r²SCAN, PBEsol and the LDA, with Bader's charges by critic2 (12 atoms): 170 s on 8 vCPUs (AMD EPYC).", "a crystal's one-shot HSE06 single point in VASP, after one in r²SCAN+rVV10, 3 runs (12 atoms): 130 to 210 s each on 8 vCPUs (AMD EPYC).", "a crystal's HSE06 single point in VASP, after one in r²SCAN+rVV10 (12 atoms): 836 s on 16 vCPUs (AMD EPYC).", "a crystal's single points in VASP, in r²SCAN+rVV10, r²SCAN, PBEsol and the LDA, with Bader's charges by critic2, 2 runs (12 atoms): 169 to 322 s each on 16 vCPUs (AMD EPYC).", "a crystal's HSE06 single point in VASP, after one in r²SCAN+rVV10, 2 runs (12 atoms): 929 to 1,161 s each on 32 vCPUs (AMD EPYC).", "a molecule's r²SCAN+rVV10 relaxation in VASP, and its single points in the other functionals (3 atoms): 457 s on 16 vCPUs (AMD EPYC)."]}